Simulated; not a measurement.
{"formula": "BaZnO2", "space_group": "Cmcm", "property": "dielectric response", "method": {"name": "r²SCAN perturbation theory, at 0 K", "program": "dft", "known_error": "In our tests against measurements, in r²SCAN, electronic permittivities of main-group and closed-shell compounds were typically 4% too high (65 crystals), and static ones under 20 were 4% off (85, mostly measured at room temperature)."}, "notes": ["The indices and the reflectance, at normal incidence, hold well below the gap and above the vibrations, and the polarisability is by Clausius and Mossotti's relation. A single permittivity is a mean over directions, and the single index and the reflectance follow from the mean electronic permittivity. The principal indices are listed lowest first, and the birefringence is their spread.", "Tensors have x along a and y in the plane of a and b, and a Born tensor is that of the atom at its site's listed position, with a row for each direction of the field. An element's sites are numbered in the structure's order.", "The listed frequencies are harmonic, at Γ and transverse, with each degenerate set given once. Stability away from Γ wasn't calculated.", "The remaining notes are on the crystal's structure and ground state.", "The gap in r²SCAN is typically 20 to 30% too narrow, by our tests."], "caution": "The crystal's structure or ground state is in some doubt; see the notes after the results.", "structure": {"cell": {"a": 3.478, "b": 11.986, "c": 5.945}, "sites": [["Ba", "4c", 0, 0.3728, 0.25], ["Zn", "4c", 0, 0.1073, 0.25], ["O", "4a", 0, 0, 0], ["O", "4c", 0, 0.691, 0.25]], "relaxed_in": "r²SCAN", "starting_structure": "a calculated one from the Alexandria database"}, "values": {"static_permittivity": 17.1, "electronic_permittivity": 4.13, "ionic_permittivity": 13.0, "refractive_index": 2.03, "principal_refractive_indices": [1.986, 2.035, 2.072], "birefringence": 0.086, "reflectance_below_the_gap": 0.116, "electronic_polarisability_Å3_per_formula_unit": 7.55, "static_permittivity_tensor": [[15.5, 0, 0], [0, 14.5, 0], [0, 0, 21.4]], "electronic_permittivity_tensor": [[4.29, 0, 0], [0, 4.14, 0], [0, 0, 3.94]], "born_charges_e": [{"site": "Ba", "mean": 2.71, "tensor": [[2.69, 0, 0], [0, 2.85, 0], [0, 0, 2.59]]}, {"site": "Zn", "mean": 1.98, "tensor": [[2.21, 0, 0], [0, 1.88, 0], [0, 0, 1.85]]}, {"site": "O1", "mean": -2.35, "tensor": [[-2.07, 0, 0], [0, -2.35, -0.04], [0, -0.18, -2.64]]}, {"site": "O2", "mean": -2.34, "tensor": [[-2.84, 0, 0], [0, -2.38, 0], [0, 0, -1.79]]}], "infrared_active_frequencies_cm-1": [86, 114, 160, 178, 216, 227, 285, 395, 406, 514, 644], "permittivity_that_each_adds": [3.54, 0.39, 1.43, 0.0, 2.65, 2.04, 1.97, 0.7, 0.0, 0.24, 0.04], "other_optical_frequencies_cm-1": [83, 85, 102, 114, 191, 202, 234, 278, 368, 401], "highest_polar_longitudinal_frequency_cm-1": 661}, "ground_state": {"method": "r²SCAN", "program": "dft", "energy_above_hull_meV_per_atom": 6, "magnetic_order": "none"}, "notes_on_the_results": {"notes": ["Of the 13.0 that the ions add to the mean permittivity, 3.54 comes from the vibration at 86 cm⁻¹ (kinetic energy 59% O, 25% Ba and 16% Zn), 2.65 from that at 216 cm⁻¹ (90% O) and 2.04 from that at 227 cm⁻¹ (85% O and 14% Zn). The polar vibrations' mean frequency, weighted by what each adds and taken over inverse squares, is 137 cm⁻¹.", "The lowest optical vibration's kinetic energy is 99% Ba, and the highest one's 96% O.", "The structure's symmetry forbids piezoelectricity.", "The remaining notes are on the crystal's structure and ground state.", "The crystal lies 6 meV per atom above another structure of this formula, a measured one (COD 1540010) in space group P3_121."]}, "run_times": {"this_property": ["r²SCAN DFPT Γ-point phonons, permittivity and Born charges with their ground state (8 atoms, 144 k-points, further k-points of its own for the field's response): 25 s on 16 vCPUs (AMD EPYC)."]}}